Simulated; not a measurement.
{"formula": "LaSn", "space_group": "Cmmm", "property": "relaxed structure and formation energy", "method": {"name": "r²SCAN", "program": "dft", "known_error": "On alloys and other crystals with few anions or none in our tests, it missed measured formation enthalpies by 0.05 eV per atom and volumes by 1.5% on average. Its competing phases and elements may have used any of our builds. Put on one zero, their energies agreed within 0.13 meV per atom in nine of ten, but about one magnetic run in fifty ended in another state."}, "notes": ["A learned potential took the relaxation's first steps, and DFT finished it. No distortion of lower symmetry was looked for, except any that an order of spins or orbitals brings, so the crystal may be unstable against one.", "The values with spin–orbit coupling rest on a further run, with no atom moved and the spins started along c. All the others leave it out.", "The hull is built from a list of measured and predicted phases of these elements, in the same method. Most of those were relaxed by a learned potential and then loosely by DFT, which in a few left the potential's cell as it was.", "The states at the Fermi level are averaged over about 0.1 eV.", "The formation energy is relative to double hcp La and grey Sn.", "r²SCAN puts grey tin, the reference for Sn, about 0.1 eV per atom too far below white tin, the metal (against the real difference in Mehl et al., arXiv:2010.07168). So a metal's formation energy can be about 0.1 eV too high for each Sn atom, as our fit to measured intermetallics also finds, with a wide scatter. That changes its energy above the hull only where elemental Sn is a competing phase."], "caution": "Some of these results are doubtful; see the notes after them.", "structure": {"cell": {"a": 7.378, "b": 9.182, "c": 3.544}, "sites": [["La", "4i", 0, 0.2233, 0], ["Sn", "4h", 0.2885, 0, 0.5]], "relaxed_in": "r²SCAN", "before_relaxation": {"source": "a calculated one from the Alexandria database", "space_group": "Cmmm", "cell": {"a": 7.36, "b": 9.159, "c": 3.544}, "sites": [["La", "4i", 0, 0.2252, 0], ["Sn", "4h", 0.2865, 0, 0.5]]}}, "values": {"formation_energy_eV_per_atom": -0.829, "energy_above_hull_meV_per_atom": 91, "cohesive_energy_eV_per_atom": 4.42, "band_gap_eV": 0.0, "states_at_fermi_level_per_eV_per_atom": 0.53, "unenhanced_sommerfeld_coefficient_mJ_per_K2_per_mol_of_atoms": 1.24, "density_g_per_cm3": 7.13, "volume_Å3_per_atom": 30.01, "magnetic_order": "antiferromagnetic", "kind_of_order_is_decided_in_this_method": true, "net_moment_μB_per_formula_unit": 0.0, "formation_energy_with_spin_orbit_eV_per_atom": -0.831, "band_gap_with_spin_orbit_eV": 0.0, "states_at_fermi_level_with_spin_orbit_per_eV_per_atom": 0.53, "dimensions_of_bonding": 3, "is_polar": false, "nearest_neighbours_Å": {"Sn–Sn": 3.12, "La–Sn": 3.45}, "neighbours": {"La": "8 Sn (4 at 3.45 and 4 at 3.47 Å) and 4 La (2 at 3.54 and 2 at 3.72 Å)", "Sn": "3 Sn (1 at 3.12 and 2 at 3.54 Å) and 8 La (4 at 3.45 and 4 at 3.47 Å)"}, "lowest_mixture_of_other_formulas": [{"formula": "La5Sn4", "space_group": "Pnma", "share_of_atoms": 0.562, "formation_energy_eV_per_atom": -0.928, "structure_is_from": "the Materials Project"}, {"formula": "La3Sn4", "space_group": "Cmcm", "share_of_atoms": 0.438, "formation_energy_eV_per_atom": -0.861, "structure_is_from": "the Materials Project"}], "energy_above_that_mixture_meV_per_atom": 70}, "notes_on_the_results": {"notes": ["The crystal lies 91 meV per atom above another structure of this formula, in space group Cmcm. That structure has a formation energy of −0.920 eV per atom and 32.2 Å³ per atom, and is listed with 8 atoms in its primitive cell. On its own mesh of k-points, that structure's gap is zero in r²SCAN.", "Only some starts reach its moments, and DFT often gives such a metal moments that the real one lacks, so this one's may not be real."]}, "run_times": {"relaxation_and_ground_state": ["The learned potential PET-MAD, first guess at the structure, which DFT may not use (4 atoms): 9 s on 4 vCPUs (AMD EPYC).", "r²SCAN single point, 11 runs: from 10 s (4 atoms, 250 k-points, light settings) to 36 s (4 atoms, 288 k-points, spin-polarised, light settings) on 4 vCPUs (Intel Xeon), summing to 4.5 min.", "r²SCAN relaxation, 4 runs (4 atoms): from 18 s (300 k-points, spin-polarised, 5 steps) to 88 s (1,782 k-points, spin-polarised, 6 steps) on 16 vCPUs (Intel Xeon), summing to 3.0 min.", "r²SCAN single point with band energies (4 atoms, 1,782 k-points, bands at 322 k-points, spin-polarised): 50 s on 16 vCPUs (Intel Xeon).", "r²SCAN single point with density of states (4 atoms, 1,458 k-points, spin-polarised): 44 s on 16 vCPUs (Intel Xeon).", "r²SCAN+SOC single point with density of states (4 atoms, 1,458 k-points): 1.9 min on 16 vCPUs (Intel Xeon).", "Together these used 2.0 vCPU-hours."]}}